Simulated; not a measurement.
{"formula": "InMoO4", "space_group": "C2/c", "property": "relaxed structure and formation energy", "method": {"name": "r²SCAN+U (U = 2.7 eV on Mo)", "program": "dft", "known_error": "On oxides and halides with a U in our tests, it missed measured formation enthalpies by 0.03 eV per atom and volumes by 1% on average. Its competing phases and elements may have used one too. Put on one zero, their energies agreed within 0.13 meV per atom in nine of ten, but about one magnetic run in fifty ended in another state."}, "notes": ["A learned potential took the relaxation's first steps, and DFT finished it. No distortion of lower symmetry was looked for, except any that an order of spins or orbitals brings, so the crystal may be unstable against one.", "The hull is built from a list of measured and predicted phases of these elements, in the same method. Most of those were relaxed by a learned potential and then loosely by DFT, which in a few left the potential's cell as it was.", "The energies of the metals with a U, and of O₂, F₂ and Cl₂, each have a shift that is fitted to measured formation enthalpies.", "A label such as O1 counts that element's sites, in the structure's order.", "The formation energy is relative to tetragonal In, Mo's fitted energy and O₂'s fitted energy.", "Its gap is called direct or indirect in the zone of the magnetic cell, which is twice as large as the crystal's primitive cell and folds its bands.", "The gap in r²SCAN+U may be too narrow, but a U on Mo or W can also open a gap in a crystal that is really a metal.", "r²SCAN+U can choose the wrong magnetic order, or give one to a crystal that really has none.", "A U can give moments to a compound with one d electron that really has none, as it does the metal SrVO₃, and VO₂, whose ions really pair."], "caution": "Some of these results are doubtful; see the notes after them.", "structure": {"cell": {"a": 6.893, "b": 10.992, "c": 4.949, "beta": 132.54}, "sites": [["In", "4e", 0, 0.1381, 0.25], ["Mo", "4e", 0, 0.6011, 0.25], ["O", "8f", 0.1663, 0.2959, 0.6614], ["O", "8f", 0.2427, 0.4642, 0.2308]], "relaxed_in": "r²SCAN+U (U = 2.7 eV on Mo)", "before_relaxation": {"source": "a calculated one from the Alexandria database", "space_group": "C2/c", "cell": {"a": 6.988, "b": 11.292, "c": 4.996, "beta": 132.4}, "sites": [["In", "4e", 0, 0.1435, 0.25], ["Mo", "4e", 0, 0.5971, 0.25], ["O", "8f", 0.1683, 0.2975, 0.6667], ["O", "8f", 0.2385, 0.4629, 0.2444]]}}, "values": {"formation_energy_eV_per_atom": -1.929, "energy_above_hull_meV_per_atom": 42, "band_gap_eV": 1.47, "gap_is_direct": false, "least_direct_gap_eV": 1.55, "density_g_per_cm3": 6.61, "volume_Å3_per_atom": 11.51, "magnetic_order": "antiferromagnetic", "kind_of_order_is_decided_in_this_method": true, "net_moment_μB_per_formula_unit": 0.0, "dimensions_of_bonding": 3, "is_polar": false, "nearest_neighbours_Å": {"Mo–O": 1.86, "In–O": 2.16}, "neighbours": {"In": "8 O at 2.16 to 2.57 Å", "Mo": "6 O (2 at 1.86, 2 at 1.90 and 2 at 2.30 Å) [2 more O at 3.05 Å]", "O1": "1 Mo at 1.86 Å and 2 In at 2.16 and 2.30 Å", "O2": "2 Mo at 1.90 and 2.30 Å and 2 In at 2.20 and 2.57 Å"}, "shortest_distances_of_other_pairs_Å": {"Mo–Mo": 3.33, "In–Mo": 3.47, "In–In": 3.54}, "lowest_mixture_of_other_formulas": [{"formula": "In2Mo3O12", "space_group": "P2_1/c", "share_of_atoms": 0.472, "formation_energy_eV_per_atom": -1.947, "structure_is_from": "the Materials Project"}, {"formula": "In2O3", "space_group": "Ia-3", "share_of_atoms": 0.278, "formation_energy_eV_per_atom": -1.94, "structure_is_from": "the Materials Project"}, {"formula": "MoO2", "space_group": "P4_2/mnm", "share_of_atoms": 0.25, "formation_energy_eV_per_atom": -2.052, "structure_is_from": "the Materials Project"}], "energy_above_that_mixture_meV_per_atom": 42}, "notes_on_the_results": {"notes": ["Through its 8 O, In shares edges with 4 In and 4 Mo, and corners with 4 Mo. Through its 6 O, Mo shares edges with 4 In and 2 Mo, and corners with 4 In.", "Another structure of this formula, one from Alexandria in space group Cmmm, lies 33 meV per atom below the crystal. That structure has a formation energy of −1.963 eV per atom and 12.1 Å³ per atom, and is listed with 6 atoms in its primitive cell. On its own mesh of k-points, that structure's gap is 1.6 eV in r²SCAN+U (a full calculation may find another magnetic order, and a gap that differs by about 1 eV).", "Occupations of the d shells' natural orbitals, out of 1 for each spin, with U = 2.7 eV on Mo: Mo, majority 0.97, 0.39, 0.38, 0.36, 0.33 and minority 0.37, 0.36, 0.31, 0.30, 0.20.", "The electrons with a U may settle in several states, and this is the lowest that a search found in this cell.", "A U works against bonds between atoms of Mo or W, and favours moments in their place. In our tests the U stretched the Mo–Mo pairs of four halides 0.6 to 0.7 Å beyond their measured lengths, which r²SCAN alone missed by 0.2 to 0.3. It stretched two other crystals' by 0.2, and left several as they were. In this crystal, atoms of Mo or W have moments, and their polyhedra share edges or faces. Not all such neighbours really bond. But if these do, their moments, their couplings and the gap may be false, and a form with shorter bonds may be more stable. An oxide may also seem much more stable than it is: of 36 with such moments, the U lowered the energy above the hull in 28, and by over 100 meV per atom in 11."]}, "run_times": {"relaxation_and_ground_state": ["The learned potential PET-MAD, first guess at the structure, which DFT may not use (12 atoms): 12 s on 4 vCPUs (AMD EPYC).", "r²SCAN+U single point, 11 runs: from 7 s (12 atoms, 75 k-points, light settings) to 20 s (24 atoms, 32 k-points, spin-polarised, light settings) on 4 vCPUs (AMD EPYC), summing to 2.6 min.", "r²SCAN+U single point, 8 runs (spin-polarised): from 7 s (24 atoms, 36 k-points, light settings) to 22 s (24 atoms, 144 k-points) on 16 vCPUs, summing to 89 s.", "r²SCAN+U search for the lowest filling of the orbitals, 2 runs (spin-polarised, light settings): 22 s (24 atoms, 12 k-points) and 44 s (12 atoms, 3×3×3 k-mesh) on 4 vCPUs (AMD EPYC).", "r²SCAN+U relaxation, 2 runs (spin-polarised): 14 s (12 atoms, 60 k-points, 7 steps) and 20 s (24 atoms, 32 k-points, 6 steps) on 16 vCPUs (AMD EPYC).", "r²SCAN+U single point with band energies, 3 runs (24 atoms, 144 k-points, spin-polarised): from 22 s (bands at 25 k-points) to 58 s (bands at 109 k-points) on 16 vCPUs, summing to 1.9 min.", "Together these used 79 vCPU-minutes."]}}